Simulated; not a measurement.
{"material": "amorphous SiO₂/largely crystalline HfO₂ with an oxide layer of 50% La and 50% Na", "family": "dipole layers between amorphous silica and largely crystalline hafnia", "design": {"dopant": "Na", "codopant": "La", "share": 50}, "added_cations_1e14_per_cm2": {"La": 3.63, "Na": 3.63}, "method": "Learned potentials made this structure. NEP89 quenched the two films, and PET-MAD relaxed them, and then, with every mass set to 25 u, melted the middle of the stack at 5000 K, held it at 3200 K for 4.5 ps, cooled it to 1400 K in 9 ps and then to 100 K, and relaxed it. r²SCAN at 500 eV (PAW, Γ point, dipole correction) then relaxed it for up to 12 steps, towards 0.12 eV/Å. Atoms tagged 0 stayed where the potentials put them, and those tagged 2 moved as one body. The undoped stacks' and crystalline oxides' values were calculated beforehand in the DFT code, with the same PAW files. A threshold shift is the vacuum step of a blank, which is the same stack with a layer of HfO₂, less this stack's.", "check_against_measurements": "This method missed its check: for six elements, differences between mean shifts were 0.32 V off, where 0.25 was allowed and predicting no change gives 0.44. That supports a large change's direction, and not its size. The other quantities are unchecked. No measured shift was compared for Na.", "limits": "There is no silicon channel, gate metal or fixed charge, and the layer was put at the interface by hand. The potentials have no explicit long-range electrostatics. PET-MAD's energies favour large dipoles more than r²SCAN's do, so it probably exaggerates differences between layers. The slab's free faces can set its gap. The melt's height is fixed by an assumed volume for each oxide, which the added thickness mostly repeats.", "note": "This is one small glass. Its step scatters from glass to glass by 0.6 to 1.2 V, depending on the layer, so only the mean of many is a prediction. A state's shares are as the DFT code divides it among the atoms, and another division would give other shares.", "zero_of_the_shifts": "The blank only adds HfO₂ to HfO₂, which should shift nothing, yet its vacuum step lies 0.26 ± 0.05 V from that of the stack with no layer, for an unknown cause. So the zero of these shifts is unsure by about that much, and those from the blank were mostly more negative than the measured ones.", "threshold_shift_of_all_cells_V": {"mean": -1.167, "standard_error": 0.083, "cells": 125, "mean_from_the_stack_with_no_layer": -0.897}, "r2SCAN": {"vacuum_step_hafnia_less_silica_eV": -1.73, "slab_gap_eV": 3.95, "highest_filled_state_shares": {"O": 0.96, "Si": 0.04, "Hf": 0.0, "La": 0.0, "Na": 0.0}, "lowest_empty_state_shares": {"O": 0.43, "Si": 0.0, "Hf": 0.56, "La": 0.01, "Na": 0.0}, "threshold_shift_V": 0.762, "largest_force_left_eV_per_angstrom": 0.232, "dopants": {"La": {"effective_coordination_number": 5.2, "oxygen_bond_angstrom": 2.399, "share_of_its_oxygens_on_Si": 0.63, "share_of_its_oxygens_on_Hf": 0.58}, "Na": {"effective_coordination_number": 4.14, "oxygen_bond_angstrom": 2.412, "share_of_its_oxygens_on_Si": 0.56, "share_of_its_oxygens_on_Hf": 0.44}}, "Si_O_Si_bridges": 43, "oxygens_on_one_Si": 11, "O_O_bonds": 0}, "structure_from_the_learned_potentials": {"cell_angstrom": [10.5, 10.5, 29.0], "elements": "O O O Si O O Si O O Si Si Si O O Si Si O Si O Si O Si Si Si O O Si O Si O O O Si Si O O Si O O Si O O Si O O O O O O O O O O Si O Si Si O O Si O O O O O O O O Si O O O O Hf Hf O O O O O O O O Hf Hf O O Hf O O O Hf O O O O Hf Hf O O O O Hf O Hf O O O Hf O Hf Hf O O O O O Hf Hf Hf O O O Hf Hf O O Hf O Hf O O O Hf O Hf O O O O Hf O Hf O O La Na La O Na La Na O O O O O O La Na", "tags": "0110111100111100010000100000110111010111101111010000110011100111100010102121122122212112121111111122221112222122121112211221221112222211211222111111111111111111", "positions_angstrom": [[9.99, 1.163, 5.405], [6.721, 3.948, 13.309], [8.624, 8.005, 13.649], [6.334, 0.602, 7.195], [9.947, 8.243, 9.405], [8.744, 10.006, 11.92], [9.52, 6.774, 9.993], [1.98, 1.287, 9.373], [8.33, 4.993, 7.898], [7.31, 4.896, 9.162], [0.535, 2.144, 9.335], [4.485, 8.497, 9.964], [5.722, 9.37, 10.596], [0.17, 5.826, 9.342], [10.016, 8.405, 7.786], [2.273, 7.023, 7.015], [2.165, 5.665, 6.117], [8.004, 9.443, 13.265], [5.89, 4.426, 8.481], [10.462, 2.546, 6.194], [2.137, 4.033, 8.187], [7.879, 7.685, 5.972], [3.778, 5.866, 11.625], [8.198, 4.75, 6.281], [9.816, 9.944, 7.285], [5.176, 10.099, 6.643], [4.969, 8.501, 6.865], [7.59, 0.715, 6.177], [6.61, 4.783, 11.948], [4.23, 7.265, 10.934], [8.616, 7.689, 7.41], [7.326, 4.094, 10.594], [1.116, 2.785, 15.216], [8.792, 1.063, 11.344], [2.608, 6.528, 8.54], [7.94, 6.347, 9.741], [9.007, 10.452, 5.96], [4.311, 2.212, 13.701], [2.614, 5.157, 10.709], [6.152, 0.284, 9.966], [2.898, 0.976, 11.804], [3.49, 7.952, 6.421], [8.732, 6.564, 12.885], [8.837, 2.119, 12.518], [9.887, 1.267, 10.163], [3.214, 10.373, 14.206], [8.546, 9.016, 5.208], [1.75, 1.801, 16.353], [6.987, 0.029, 8.56], [0.841, 7.789, 7.064], [8.214, 6.169, 5.438], [1.482, 3.083, 5.834], [3.482, 5.952, 13.173], [3.031, 1.295, 13.421], [6.249, 7.796, 6.127], [5.566, 3.624, 7.083], [1.656, 5.139, 9.352], [7.154, 1.166, 10.871], [1.534, 4.32, 15.362], [2.477, 4.132, 6.602], [10.492, 2.224, 7.777], [7.226, 6.237, 12.326], [4.685, 1.111, 9.866], [3.172, 9.477, 9.98], [5.078, 4.869, 11.392], [5.664, 2.043, 7.395], [4.088, 3.887, 6.454], [4.992, 8.235, 8.454], [3.125, 0.568, 10.266], [6.736, 4.058, 6.034], [0.77, 3.55, 10.09], [9.41, 3.754, 5.851], [3.632, 0.365, 21.778], [8.537, 0.441, 19.497], [2.219, 5.622, 22.263], [4.8, 2.233, 19.227], [2.837, 9.044, 20.1], [8.84, 2.123, 23.742], [8.842, 9.119, 23.744], [7.583, 5.685, 20.087], [1.104, 0.372, 21.977], [6.355, 3.873, 21.978], [0.782, 9.123, 23.789], [6.314, 5.829, 18.151], [10.136, 0.371, 23.37], [9.99, 2.566, 15.445], [5.693, 5.134, 16.419], [2.22, 9.122, 22.263], [5.008, 10.192, 16.334], [8.841, 5.623, 23.745], [10.293, 7.111, 18.103], [8.827, 4.008, 19.598], [7.84, 2.209, 20.077], [10.152, 1.014, 18.575], [10.122, 5.567, 20.071], [7.84, 0.029, 17.606], [3.555, 7.256, 19.498], [4.978, 9.033, 14.73], [8.883, 7.366, 21.785], [3.59, 9.12, 23.736], [8.884, 0.367, 21.786], [0.781, 2.123, 23.791], [9.063, 0.822, 16.071], [5.55, 10.069, 19.152], [1.374, 2.106, 18.316], [6.356, 0.374, 21.977], [3.63, 3.869, 21.78], [1.102, 3.872, 21.975], [4.883, 7.372, 23.364], [2.339, 5.631, 20.159], [7.472, 9.123, 22.27], [2.218, 2.123, 22.262], [8.163, 9.074, 20.099], [6.029, 2.122, 23.791], [2.464, 6.838, 17.873], [7.833, 4.41, 17.903], [2.5, 3.914, 18.129], [4.883, 0.371, 23.363], [10.136, 3.871, 23.369], [1.021, 5.535, 18.572], [2.328, 2.151, 20.162], [1.105, 7.371, 21.977], [6.356, 7.373, 21.979], [3.74, 3.784, 19.699], [4.883, 3.872, 23.364], [6.03, 5.621, 23.792], [10.463, 3.683, 18.422], [8.936, 7.222, 19.581], [9.25, 5.486, 13.933], [7.47, 2.123, 22.269], [3.588, 2.12, 23.733], [3.59, 5.623, 23.734], [0.783, 5.621, 23.789], [10.135, 7.371, 23.369], [2.602, 0.418, 18.211], [6.285, 9.067, 17.538], [3.632, 7.368, 21.778], [4.868, 5.414, 19.493], [10.416, 9.896, 16.08], [8.88, 3.87, 21.786], [7.471, 5.623, 22.271], [6.03, 9.124, 23.791], [3.892, 0.4, 19.696], [5.064, 7.582, 18.219], [3.488, 7.882, 15.302], [7.98, 4.272, 15.465], [9.138, 7.916, 16.106], [3.509, 5.591, 15.434], [6.432, 8.151, 15.711], [4.102, 3.409, 9.869], [2.127, 9.65, 16.324], [0.071, 3.679, 12.312], [1.624, 2.103, 13.795], [7.341, 2.129, 15.673], [7.629, 7.407, 18.002], [6.366, 9.556, 13.233], [8.322, 10.48, 14.467], [9.722, 6.721, 11.605], [6.54, 1.675, 13.504], [5.607, 1.798, 17.142]]}, "structure_after_r2SCAN": {"cell_angstrom": [10.5, 10.5, 29.0], "elements": "O O O Si O O Si O O Si Si Si O O Si Si O Si O Si O Si Si Si O O Si O Si O O O Si Si O O Si O O Si O O Si O O O O O O O O O O Si O Si Si O O Si O O O O O O O O Si O O O O Hf Hf O O O O O O O O Hf Hf O O Hf O O O Hf O O O O Hf Hf O O O O Hf O Hf O O O Hf O Hf Hf O O O O O Hf Hf Hf O O O Hf Hf O O Hf O Hf O O O Hf O Hf O O O O Hf O Hf O O La Na La O Na La Na O O O O O O La Na", "tags": "0110111100111100010000100000110111010111101111010000110011100111100010102121122122212112121111111122221112222122121112211221221112222211211222111111111111111111", "positions_angstrom": [[9.99, 1.163, 5.405], [6.838, 3.966, 13.304], [8.955, 8.017, 13.534], [6.334, 0.602, 7.195], [9.968, 8.222, 9.397], [8.963, 9.995, 11.752], [9.573, 6.723, 9.925], [2.008, 1.331, 9.264], [8.33, 4.993, 7.898], [7.31, 4.896, 9.162], [0.587, 2.198, 9.301], [4.444, 8.52, 9.939], [5.678, 9.38, 10.596], [0.199, 5.789, 9.229], [10.016, 8.405, 7.786], [2.273, 7.023, 7.015], [2.165, 5.665, 6.117], [8.295, 9.423, 13.11], [5.89, 4.426, 8.481], [10.462, 2.546, 6.194], [2.137, 4.033, 8.187], [7.879, 7.685, 5.972], [3.804, 5.927, 11.642], [8.198, 4.75, 6.281], [9.816, 9.944, 7.285], [5.176, 10.099, 6.643], [4.969, 8.501, 6.865], [7.59, 0.715, 6.177], [6.715, 4.835, 11.961], [4.128, 7.367, 10.981], [8.616, 7.689, 7.41], [7.354, 4.09, 10.598], [1.459, 2.94, 15.184], [8.856, 1.066, 11.254], [2.608, 6.528, 8.54], [7.966, 6.339, 9.748], [9.007, 10.452, 5.96], [4.574, 2.394, 12.756], [2.692, 5.161, 10.705], [6.144, 0.278, 9.962], [2.73, 0.85, 11.709], [3.49, 7.952, 6.421], [8.974, 6.544, 12.834], [8.888, 2.09, 12.467], [9.926, 1.329, 10.092], [3.81, 10.748, 14.114], [8.546, 9.016, 5.208], [1.98, 1.832, 16.262], [6.987, 0.029, 8.56], [0.841, 7.789, 7.064], [8.214, 6.169, 5.438], [1.482, 3.083, 5.834], [3.507, 5.945, 13.194], [3.317, 1.469, 13.117], [6.249, 7.796, 6.127], [5.566, 3.624, 7.083], [1.71, 5.142, 9.348], [7.194, 1.119, 10.862], [1.871, 4.441, 15.585], [2.477, 4.132, 6.602], [10.492, 2.224, 7.777], [7.433, 6.236, 12.384], [4.681, 1.102, 9.852], [3.137, 9.49, 9.827], [5.208, 5.083, 11.409], [5.664, 2.043, 7.395], [4.088, 3.887, 6.454], [4.992, 8.235, 8.454], [3.1, 0.562, 10.164], [6.736, 4.058, 6.034], [0.827, 3.572, 10.11], [9.41, 3.754, 5.851], [4.251, 0.336, 21.637], [9.171, 0.388, 19.398], [2.838, 5.593, 22.122], [5.439, 2.239, 19.219], [3.434, 9.036, 19.938], [9.459, 2.094, 23.602], [9.461, 9.09, 23.603], [8.17, 5.703, 19.942], [1.723, 0.344, 21.837], [6.974, 3.845, 21.837], [1.401, 9.094, 23.649], [6.851, 5.866, 18.068], [10.755, 0.343, 23.229], [10.332, 2.686, 15.204], [6.083, 5.161, 16.406], [2.839, 9.093, 22.122], [5.735, 10.29, 16.164], [9.46, 5.595, 23.604], [10.908, 7.057, 17.919], [9.358, 3.981, 19.447], [8.458, 2.171, 19.931], [10.937, 0.781, 18.807], [10.694, 5.518, 19.869], [8.484, 0.101, 17.462], [4.106, 7.22, 19.357], [5.45, 9.066, 14.666], [9.502, 7.338, 21.645], [4.209, 9.091, 23.595], [9.503, 0.339, 21.646], [1.4, 2.094, 23.65], [9.437, 0.892, 15.758], [6.178, 10.15, 18.94], [1.929, 2.039, 18.272], [6.975, 0.346, 21.837], [4.249, 3.84, 21.639], [1.721, 3.843, 21.834], [5.502, 7.343, 23.224], [2.884, 5.6, 20.009], [8.091, 9.094, 22.13], [2.837, 2.094, 22.122], [8.725, 9.023, 19.949], [6.648, 2.094, 23.65], [3.091, 6.701, 17.706], [8.305, 4.372, 17.787], [3.067, 3.826, 18.038], [5.502, 0.342, 23.222], [10.755, 3.843, 23.228], [1.588, 5.43, 18.371], [2.966, 2.098, 20.052], [1.724, 7.342, 21.836], [6.976, 7.345, 21.839], [4.338, 3.767, 19.574], [5.502, 3.843, 23.223], [6.649, 5.593, 23.651], [10.98, 3.552, 18.32], [9.548, 7.198, 19.399], [9.559, 5.505, 13.885], [8.089, 2.094, 22.129], [4.207, 2.091, 23.592], [4.209, 5.594, 23.594], [1.402, 5.592, 23.649], [10.754, 7.342, 23.228], [3.291, 0.492, 17.98], [6.902, 9.077, 17.39], [4.251, 7.339, 21.637], [5.434, 5.432, 19.418], [10.809, 9.972, 15.814], [9.5, 3.842, 21.646], [8.09, 5.594, 22.131], [6.649, 9.096, 23.65], [4.491, 0.388, 19.54], [5.675, 7.649, 18.197], [3.814, 8.086, 15.174], [8.219, 4.304, 15.347], [9.808, 7.845, 15.88], [3.873, 5.766, 15.458], [6.773, 8.014, 15.611], [4.265, 3.355, 10.248], [2.524, 9.894, 16.048], [0.147, 3.65, 12.316], [2.064, 2.371, 13.751], [7.705, 2.13, 15.542], [8.239, 7.4, 17.807], [6.668, 9.493, 13.077], [8.585, 10.459, 14.31], [9.891, 6.619, 11.512], [6.658, 1.658, 13.452], [6.491, 1.707, 17.358]]}, "run_times": ["melt and quench of 2 cells with the learned potential PET-MAD, 64 runs (160 atoms): 2,275 to 6,032 s each on 4 vCPUs (AMD EPYC, Intel Xeon).", "r²SCAN relaxation, 125 runs (160 atoms): 146 to 963 s each on 16 vCPUs (AMD EPYC, Intel Xeon).", "HSE06 single point, 4 runs (160 atoms): 442 to 851 s each on 16 vCPUs (AMD EPYC, Intel Xeon)."]}